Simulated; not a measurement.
{"formula": "BiPS4", "space_group": "Ibca", "property": "point defect", "of": {"defect": "interstitial S"}, "method": {"name": "HSE06 supercell at one k-point, with the atoms held where r²SCAN+rVV10 left them after a search in PBEsol, and corrected for its size", "program": "VASP 6.6.1, with our DFT code for the band gap and the permittivities, and pydefect 0.10.1 for the correction", "known_error": "This sort of defect wasn't checked systematically, but donors' levels deeper than 0.1 eV were 0.3 eV from measured ones on average, and anion vacancies' 0.5 eV."}, "notes": ["Charges from +2 to −2 were calculated, in a supercell of 48 atoms whose images lie 10.6 Å apart. There, at one mean-value k-point, away from Γ, VASP relaxed 16 defect structures with PBEsol, and then, with r²SCAN+rVV10, the best at each charge that the defect held. A relaxation stops, often at its first step in the second functional, once it is predicted to gain under 4 meV more in the first or 8 meV in the second, and that gain is counted. One that runs out of steps may have up to 50 meV left. The size correction (after Kumagai and Oba) uses a static permittivity taken as 25 to 96 by axis. In our DFT code's perturbation theory with r²SCAN a polar vibration is too near zero in frequency to fix the permittivity, and that vibration is taken as real and very soft.", "Only its likeliest places were calculated, so a lower one may have been missed. Only the nearest neighbours are listed, so longer bonds may be left out.", "The remaining notes are on the crystal's structure and ground state.", "Without spin–orbit coupling, the gap in r²SCAN+rVV10 of a compound of Pb, Bi or Po can be far wider than the real one, as it is in PbTe and Bi₂Te₃.", "With spin–orbit coupling a gap in r²SCAN+rVV10 is usually too narrow, so it needn't be nearer the real one than the gap without."], "caution": "The crystal's structure or ground state is in some doubt; see the notes after the results.", "values": {"host_band_gap_eV": 2.29, "stable_charges": [2, 0, -2], "transition_levels": [{"charges": "+2/0", "above_valence_band_eV": 1.27, "below_conduction_band_eV": 1.02}, {"charges": "0/-2", "above_valence_band_eV": 2.21, "below_conduction_band_eV": 0.08}]}, "structure": {"cell": {"a": 11.058, "b": 10.6, "c": 19.535}, "sites": [["Bi", "8e", 0, 0.25, 0.1059], ["Bi", "8e", 0, 0.25, 0.3624], ["P", "8c", 0.0366, 0, 0.25], ["P", "8d", 0.25, 0.2814, 0], ["S", "16f", 0.0707, 0.0046, 0.6646], ["S", "16f", 0.0958, 0.1108, 0.4964], ["S", "16f", 0.1409, 0.1584, 0.2578], ["S", "16f", 0.2404, 0.1738, 0.0864]], "relaxed_in": "r²SCAN+rVV10", "starting_structure": "a measured one from the Crystallography Open Database"}, "ground_state": {"method": "r²SCAN+rVV10", "program": "our DFT code", "energy_above_hull_meV_per_atom": 0, "magnetic_order": "none"}, "notes_on_the_results": {"notes": ["VASP then ran HSE06 on six of the defect's structures and on the perfect cell, with the atoms held. Those are the states that were stable in r²SCAN or might become so, and the hybrid hasn't tested any other charge. The valence-band top is the perfect cell's highest level, moved by r²SCAN's step from its k-point to the true top, and the gap of 2.3 eV is HSE06's by our DFT code. These values leave out spin–orbit coupling, which narrows the ground state's gap by 0.38 eV.", "As the Fermi level rises through the gap, the defect's charge goes from +2 to 0, then −2. (+2/0) lies 1.27 eV above the valence-band top and 1.02 eV below the conduction-band bottom. It takes more than one electron at once (negative U), and there the charge +1 lies 0.51 eV higher. (0/−2) lies 2.21 eV above the valence-band top and 0.08 eV below the conduction-band bottom. It takes more than one electron at once (negative U), and there the charge −1 lies 1.03 eV higher.", "Counting from the valence-band top, the study from r²SCAN+rVV10's energies, in the same gap, has (+2/0) at 1.23 eV; (0/−2) at 2.11 eV.", "At a charge of −2, it has 1 P at 2.24 Å and 2 Bi at 2.70 to 2.86 Å, and one S atom has moved 1.3 Å away from it. At a charge of 0, it has 1 S at 2.00 Å. At a charge of +2, it has 2 S at 2.06 Å, and 2 S atoms have moved 0.6 to 0.8 Å off their sites.", "At a charge of +2, 0 and −2 at least one starting structure didn't settle, or rearranged the whole cell, and is left out. That near the conduction-band bottom, and at so high a charge, (0/−2) may not lie in the gap at all, given the error of the correction for the cell's size.", "The remaining notes are on the crystal's structure and ground state.", "An estimate puts this formula's other structure higher. It rests on a stored DFT result in our DFT code's r²SCAN+D4, shifted by a fit to the scale of our DFT code's r²SCAN+rVV10. Only the shift depends on a structure that a learned potential relaxed.", "The ground state's band edges weren't searched for again with spin–orbit coupling, so its gap with that may be too wide."]}, "run_times": {"this_property": ["Our DFT code, r²SCAN single point (48 atoms, 12 k-points): 49 s on 4 vCPUs (AMD EPYC).", "Our DFT code, r²SCAN single point (48 atoms, 32 k-points): 18 s on 16 vCPUs (AMD EPYC).", "Our DFT code, r²SCAN single point with band energies, 4 runs (48 atoms): from 14 s (12 k-points, bands at 4 k-points) to 41 s (12 k-points, bands at 37 k-points) on 16 vCPUs (AMD EPYC), summing to 89 s.", "Our DFT code, HSE06 single point with band energies (48 atoms, 9 k-points, bands at 2 k-points): 4.8 min on 32 vCPUs (AMD EPYC).", "Our DFT code, r²SCAN DFPT Γ-point phonons, permittivity and Born charges with their ground state (48 atoms, 16 k-points, further k-points of its own for the field's response): 6.0 min on 16 vCPUs (AMD EPYC).", "Our DFT code, r²SCAN DFPT Γ-point phonons with their ground state (48 atoms, 72 k-points): 21 min on 16 vCPUs (AMD EPYC).", "pydefect, finite-size charge corrections, 23 runs: 2 to 4 s each on 4 vCPUs (AMD EPYC), summing to 51 s.", "Its runs, timed or not, include those on the perfect crystal, and the semilocal search for the defect's structures."]}}